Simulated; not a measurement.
{"formula": "C8H4N4O2Pb", "space_group": "C222_1", "property": "lattice thermal conductivity", "of": {"temperature_K": 300}, "method": {"name": "harmonic phonons by finite displacements in r²SCAN+rVV10", "program": "Our DFT code for the forces and phonopy 4.13 for the interpolation, with our own scripts for the force constants and sums", "known_error": "In our tests of r²SCAN, 11 of 136 crystals with a measured structure had an imaginary mode, and in 7 crystals whose lowest mode was at 20i to 73i cm⁻¹, VASP's lay within 9 cm⁻¹ of it."}, "notes": ["Wavevectors q are in the reciprocal axes of the conventional cell. After ≡ comes the shortest equivalent one.", "The vibrations are calculated without spin–orbit coupling, which can shift them with such heavy atoms.", "The remaining notes are on the crystal's structure and ground state.", "The gap in r²SCAN+rVV10 is typically 20 to 30% too narrow, by our tests."], "caution": "The crystal's structure or ground state is in some doubt; see the notes after the results.", "structure": {"cell": {"a": 7.006, "b": 17.06, "c": 7.329}, "sites": [["Pb", "4b", 0, 0.0617, 0.25], ["C", "4b", 0, 0.56, 0.25], ["C", "4b", 0, 0.6455, 0.25], ["C", "4b", 0, 0.8087, 0.25], ["C", "4b", 0, 0.8954, 0.25], ["C", "8c", 0.1072, 0.3134, 0.6201], ["C", "8c", 0.1064, 0.2322, 0.62], ["O", "8c", 0.0164, 0.0672, 0.6018], ["N", "8c", 0.092, 0.4407, 0.2617], ["N", "8c", 0.1544, 0.485, 0.7287], ["H", "8c", 0.1837, 0.3456, 0.5154], ["H", "8c", 0.1905, 0.1999, 0.5209]], "relaxed_in": "r²SCAN+rVV10", "starting_structure": "a measured one from the Crystallography Open Database"}, "values": {"conductivity_W_per_m_K": null}, "ground_state": {"method": "r²SCAN+rVV10", "program": "our DFT code", "energy_above_hull_meV_per_atom": 242, "magnetic_order": "none"}, "notes_on_the_results": {"notes": ["No conductivity was calculated, since the Boltzmann equation needs every phonon to be real.", "There are imaginary modes at 2 of the 6 wavevectors that were calculated. The lowest calculated mode is 19i cm⁻¹ at the zone-boundary point q = (1, 0, 0) ≡ (0, 1, 0). It has 53% of its kinetic energy on Pb, 23% on N and 14% on C, and moves the atoms mostly along a. N moves furthest. So the crystal would probably distort at 0 K, unless zero-point motion prevents it. Heat can make such a structure stable, which harmonic phonons can't show.", "The remaining notes are on the crystal's structure and ground state.", "Its volume ends 5% smaller than in the measured structure from which it began."]}, "run_times": {"this_property": ["Our DFT code, r²SCAN+rVV10 single point, 267 runs: from 9 s (38 atoms, 48 k-points) to 36 s (76 atoms, 24 k-points) on 16 vCPUs, summing to 94 min.", "Our DFT code, r²SCAN DFPT permittivity and Born charges with their ground state (38 atoms, 24 k-points, further k-points of its own for the field's response): 31 s on 16 vCPUs (AMD EPYC).", "phonopy, phonon spectrum and thermal properties from given force constants (38 atoms): 11 s on 4 vCPUs (AMD EPYC).", "phonopy, phonon density of states from given force constants (38 atoms): 5 s on 4 vCPUs (AMD EPYC).", "Together these used 25 vCPU-hours."]}}